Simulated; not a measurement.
{"material": "PbGeO₃/CaSn₀.₅Ti₀.₅O₃ on NaSbO₃(001)", "family": "junctions of perovskite oxides", "design": {"substrate": "NaSbO3", "face": "001", "first": "PbGeO3", "second": "CaSn0.5Ti0.5O3"}, "junction": "PbGeO₃/CaSn₀.₅Ti₀.₅O₃ on NaSbO₃(001)", "structure": "perovskite", "substrate": "NaSbO₃", "face": "(001)", "method": {"program": "dft", "version": "0.2.0 for most permittivities and relaxations of superlattices", "settings": "PAW at 520 eV. Each layer is relaxed in r²SCAN as a strained bulk crystal. Its band edges are those of a dielectric-dependent hybrid, which is PBE0 with its share of exact exchange set once to the inverse of the layer's electronic permittivity in r²SCAN. r²SCAN adds the shifts from a finer k-mesh and from spin–orbit coupling. The potentials at the atoms of an r²SCAN superlattice line up the two layers, whose middles are held while the interfaces relax, and the barriers are the mean of its two interfaces'."}, "check_against_measurements": {"summary": "The barrier for holes was compared with five measured junctions (Schafranek et al., 2011; Treske et al., 2015; Baniecki et al., 2017; Kim et al., 2019; Hoffmann et al., 2026), which are too few for a verdict. Two of the five are photoemission values that their authors think 0.3 and 0.4 eV too small, and two more junctions were left out since laboratories disagree. Its mean error was 0.58 eV in a value, more than the measured values' mean size of 0.34 eV, and 0.43 eV in a change between two junctions, which beats predicting no change (0.73 eV) only through one of the five. Two barriers calculated as 1.1 eV were measured as 0.16 and 0.30 eV, and one calculated as −0.54 eV as 0.15 eV. HSE06, which hadn't been chosen beforehand, did better on the same five, with 0.37 eV in a value and 0.16 eV in a change. The barrier for electrons did worse than predicting no change, with a mean error of 1.2 eV on six junctions, whose values were derived from valence offsets and gaps, or from tunnelling fits that their authors call underestimates (Kim et al., 2017 and 2019; Cho et al., 2021). Alloys and the gaps are unchecked.", "properties": {"barrier for holes": {"bar": "missed, with too few cases, an error in a change of 0.43 eV, against a bar of 0.35 and 0.73 for predicting no change, and an error in a value of 0.58 eV, against a bar of 0.17", "least_change_taken_as_resolved": "0.75 eV"}}, "failed": {"barrier for electrons": "an error in a change of 0.83 eV, against a bar of 0.13 and 0.27 for predicting no change"}}, "warnings": "An alloy is one small ordered cell, the interfaces are undoped, and the atoms don't vibrate. Whether a layer could be grown, or would relax its strain, separate or take another structure, is untested. Each bulk layer keeps a centre of inversion, so a ferroelectric is calculated unpolarised. The superlattice's free planes can polarise. In five junctions with a titanate, barring their moves in the plane changed the r²SCAN line-up by up to 0.05 eV. Relaxed in the DFT code's r²SCAN, eleven alloys' lattice constants lay from 0.1% below to 0.8% above the interpolated ones, so an alloy's strains can be out by that much. Two B cations in equal amounts are in rock-salt order, whose gap may be far from a random alloy's. The layers share an AO plane at one interface and a BO₂ plane at the other, and the barriers are the mean of the two. Those planes leave no charge even where the cations' valences differ, so any electron gas is left out.", "definitions": "The barrier for electrons is the second layer's conduction edge less the first's, and that for holes is the first's valence edge less the second's. Of the four methods, the last is the result, and the only one that the check against measurements speaks of. The substrate only sets the lattice in the plane. Strain is positive under tension, against a lattice that in an alloy is interpolated linearly between calculated ones.", "barriers_from_the_first_layer_into_the_second_eV": {"r²SCAN": {"electrons": 2.915, "holes": 0.739}, "HSE06": {"electrons": 3.146, "holes": 0.968}, "dielectric-dependent hybrid": {"electrons": 3.371, "holes": 1.22}, "that hybrid with spin–orbit coupling": {"electrons": 3.397, "holes": 1.219}}, "calculated_alignment": "straddling (type I)", "layers": [{"material": "PbGeO₃", "is_an_ordered_model_of_an_alloy": false, "strains_along_the_cell_vectors_in_the_plane_percent": [-0.09, -0.09], "principal_strains_in_the_plane_percent": [-0.09, -0.09], "strain_along_the_growth_percent": 0.08, "mean_bonds_A": {"Ge–O": 1.92}, "mean_B_O_B_angles_degrees": {"in the plane": 179.8, "across the plane": 179.7}, "electronic_permittivity_r2scan": 6.09, "share_of_exact_exchange": 0.164, "orbitals_of_the_edges_r2scan": {"valence": {"O 2p": 0.606, "Ge 4p": 0.013, "Pb 6s": 0.377}, "conduction": {"O 2s": 0.262, "Ge 4s": 0.735}}, "gap_eV": {"r²SCAN": 0.158, "HSE06": 0.864, "dielectric-dependent hybrid": 0.853, "that hybrid with spin–orbit coupling": 0.827}, "structure_before_relaxing_A": {"symbols": ["O", "O", "O", "O", "O", "O", "O", "O", "O", "O", "O", "O", "Ge", "Ge", "Ge", "Ge", "Pb", "Pb", "Pb", "Pb"], "cell": [[5.426, 0.0, 0.0], [0.0, 5.426, 0.0], [0.0, 0.0, 7.685246]], "positions": [[1.22085, 1.49215, -0.192121], [3.93385, 1.22085, 0.192121], [1.49215, 4.20515, -0.192121], [4.20515, 3.93385, 0.192121], [0.271314, 0.0, 1.921311], [2.441686, 2.713, 1.921311], [1.22085, 1.49215, 4.034744], [3.93385, 1.22085, 3.650502], [1.49215, 4.20515, 4.034744], [4.20515, 3.93385, 3.650502], [-0.271314, 0.0, 5.763934], [2.984314, 2.713, 5.763934], [0.0, 0.0, 0.0], [2.713, 2.713, 0.0], [0.0, 0.0, 3.842623], [2.713, 2.713, 3.842623], [2.713, 0.0, 1.921311], [0.0, 2.713, 1.921311], [2.713, 0.0, 5.763934], [0.0, 2.713, 5.763934]]}, "structure_after_relaxing_A": {"symbols": ["O", "O", "O", "O", "O", "O", "O", "O", "O", "O", "O", "O", "Ge", "Ge", "Ge", "Ge", "Pb", "Pb", "Pb", "Pb"], "cell": [[5.426, 0.0, 0.0], [0.0, 5.426, 0.0], [0.0, 0.0, 7.687087]], "positions": [[1.355392, 1.357679, 7.683503], [4.068392, 1.355321, 0.003583], [1.357608, 4.070679, 7.683503], [4.070608, 4.068321, 0.003583], [0.00499, 0.000206, 1.921772], [2.70801, 2.713206, 1.921772], [1.355392, 1.357679, 3.847127], [4.068392, 1.355321, 3.83996], [1.357608, 4.070679, 3.847127], [4.070608, 4.068321, 3.83996], [5.42101, -0.000206, 5.765315], [2.71799, 2.712794, 5.765315], [-0.0, -0.0, 0.0], [2.713, 2.713, 0.0], [-0.0, -0.0, 3.843543], [2.713, 2.713, 3.843543], [2.713118, 0.000468, 1.921772], [-0.000118, 2.713468, 1.921772], [2.712882, -0.000468, 5.765315], [0.000118, 2.712532, 5.765315]]}}, {"material": "CaSn₀.₅Ti₀.₅O₃", "is_an_ordered_model_of_an_alloy": true, "strains_along_the_cell_vectors_in_the_plane_percent": [-1.29, -1.29], "principal_strains_in_the_plane_percent": [-1.29, -1.29], "strain_along_the_growth_percent": 0.86, "mean_bonds_A": {"Sn–O": 2.045, "Ti–O": 1.954}, "mean_B_O_B_angles_degrees": {"in the plane": 149.6, "across the plane": 151.6}, "electronic_permittivity_r2scan": 4.53, "share_of_exact_exchange": 0.221, "orbitals_of_the_edges_r2scan": {"valence": {"O 2p": 0.988}, "conduction": {"O 2s": 0.058, "O 2p": 0.096, "Sn 5s": 0.135, "Ti 3d": 0.708}}, "gap_eV": {"r²SCAN": 3.811, "HSE06": 4.977, "dielectric-dependent hybrid": 5.444, "that hybrid with spin–orbit coupling": 5.443}, "structure_before_relaxing_A": {"symbols": ["O", "O", "O", "O", "O", "O", "O", "O", "O", "O", "O", "O", "Sn", "Ti", "Ti", "Sn", "Ca", "Ca", "Ca", "Ca"], "cell": [[5.426, 0.0, 0.0], [0.0, 5.426, 0.0], [0.0, 0.0, 7.834876]], "positions": [[1.22085, 1.49215, -0.19587], [3.93385, 1.22085, 0.19587], [1.49215, 4.20515, -0.19587], [4.20515, 3.93385, 0.19587], [0.271302, 0.0, 1.958719], [2.441698, 2.713, 1.958719], [1.22085, 1.49215, 4.113308], [3.93385, 1.22085, 3.721568], [1.49215, 4.20515, 4.113308], [4.20515, 3.93385, 3.721568], [-0.271302, 0.0, 5.876157], [2.984302, 2.713, 5.876157], [0.0, 0.0, 0.0], [2.713, 2.713, 0.0], [0.0, 0.0, 3.917438], [2.713, 2.713, 3.917438], [2.713, 0.0, 1.958719], [0.0, 2.713, 1.958719], [2.713, 0.0, 5.876157], [0.0, 2.713, 5.876157]]}, "structure_after_relaxing_A": {"symbols": ["O", "O", "O", "O", "O", "O", "O", "O", "O", "O", "O", "O", "Sn", "Ti", "Ti", "Sn", "Ca", "Ca", "Ca", "Ca"], "cell": [[5.426, 0.0, 0.0], [0.0, 5.426, 0.0], [-0.030492, 0.0, 7.840618]], "positions": [[1.097229, 1.647817, 7.480534], [3.766264, 1.124394, 0.368693], [1.629245, 4.301606, 7.471925], [4.298279, 3.778183, 0.360084], [0.469293, 0.137489, 2.008004], [2.228461, 2.850489, 1.912305], [1.038018, 1.588606, 4.289002], [3.825475, 1.065183, 3.560225], [1.570033, 4.360817, 4.280393], [4.35749, 3.837394, 3.551616], [4.926215, -0.137489, 5.832614], [3.167048, 2.575511, 5.928313], [0.0, -0.0, 0.0], [2.713, 2.713, 0.0], [-0.015246, -0.0, 3.920309], [2.697754, 2.713, 3.920309], [2.756421, -0.2412, 1.957753], [-0.058667, 2.4718, 1.962556], [2.639087, 0.2412, 5.882865], [0.028175, 2.9542, 5.878062]]}}], "superlattice": {"thicknesses_A": {"CaSn₀.₅Ti₀.₅O₃": 21.6, "PbGeO₃": 25.0}, "atoms_held": [1, 3, 6, 8, 11, 14, 17, 20, 23, 26, 29, 31, 34, 36, 39, 42, 45, 48, 51, 53, 56, 59, 63, 66, 70, 73, 76, 79, 82, 85, 89, 92, 95, 98, 102, 105, 108, 111, 115, 118], "structure_before_relaxing_A": {"symbols": ["O", "O", "O", "O", "O", "O", "O", "O", "O", "O", "O", "O", "O", "O", "O", "O", "O", "O", "O", "O", "O", "O", "O", "O", "O", "O", "O", "O", "O", "O", "O", "O", "O", "Sn", "Sn", "Sn", "Ti", "Ti", "Ti", "Ti", "Ti", "Sn", "Sn", "Sn", "Ca", "Ca", "Ca", "Ca", "Ca", "Ca", "Ca", "Ca", "Ca", "Ca", "Ca", "O", "O", "O", "O", "O", "O", "O", "O", "O", "O", "O", "O", "O", "O", "O", "O", "O", "O", "O", "O", "O", "O", "O", "O", "O", "O", "O", "O", "O", "O", "O", "O", "O", "O", "O", "O", "O", "O", "O", "Ge", "Ge", "Ge", "Ge", "Ge", "Ge", "Ge", "Ge", "Ge", "Ge", "Ge", "Ge", "Ge", "Pb", "Pb", "Pb", "Pb", "Pb", "Pb", "Pb", "Pb", "Pb", "Pb", "Pb", "Pb", "Pb"], "cell": [[5.426, 0.0, 0.0], [0.0, 5.426, 0.0], [-0.083853, 0.0, 46.544732]], "positions": [[1.043868, 1.647817, 46.184648], [1.097229, 1.647817, 7.480534], [1.066737, 1.647817, 15.321152], [3.735772, 1.124394, 8.209311], [3.70528, 1.124394, 16.049929], [1.575884, 4.301606, 46.176039], [1.629245, 4.301606, 7.471925], [1.598753, 4.301606, 15.312543], [4.267787, 3.778183, 8.200702], [4.237295, 3.778183, 16.04132], [0.469293, 0.137489, 2.008004], [0.438801, 0.137489, 9.848622], [0.408309, 0.137489, 17.68924], [2.228461, 2.850489, 1.912305], [2.197969, 2.850489, 9.752923], [2.167477, 2.850489, 17.593541], [1.038018, 1.588606, 4.289002], [1.007526, 1.588606, 12.12962], [0.977034, 1.588606, 19.970238], [3.825475, 1.065183, 3.560225], [3.794983, 1.065183, 11.400843], [3.764491, 1.065183, 19.241461], [1.570033, 4.360817, 4.280393], [1.539541, 4.360817, 12.121011], [1.509049, 4.360817, 19.961629], [4.35749, 3.837394, 3.551616], [4.326998, 3.837394, 11.392234], [4.296506, 3.837394, 19.232852], [4.926215, 5.288511, 5.832614], [4.895723, 5.288511, 13.673232], [3.167048, 2.575511, 5.928313], [3.136556, 2.575511, 13.768931], [3.106064, 2.575511, 21.609549], [-0.0, -0.0, 0.0], [5.395508, -0.0, 7.840618], [5.365016, -0.0, 15.681236], [2.682508, 2.713, 7.840618], [2.652016, 2.713, 15.681236], [5.410754, -0.0, 3.920309], [5.380262, -0.0, 11.760927], [5.34977, -0.0, 19.601545], [2.697754, 2.713, 3.920309], [2.667262, 2.713, 11.760927], [2.63677, 2.713, 19.601545], [2.756421, 5.1848, 1.957753], [2.725929, 5.1848, 9.798371], [2.695437, 5.1848, 17.638989], [5.367333, 2.4718, 1.962556], [5.336841, 2.4718, 9.803174], [5.306349, 2.4718, 17.643792], [2.639087, 0.2412, 5.882865], [2.608595, 0.2412, 13.723483], [0.028175, 2.9542, 5.878062], [-0.002317, 2.9542, 13.71868], [-0.032809, 2.9542, 21.559298], [1.271539, 1.357679, 23.479887], [1.271539, 1.357679, 31.166974], [1.271539, 1.357679, 38.854061], [3.984539, 1.355321, 23.487054], [3.984539, 1.355321, 31.174141], [3.984539, 1.355321, 38.861228], [4.068392, 1.355321, 0.003583], [1.273755, 4.070679, 23.479887], [1.273755, 4.070679, 31.166974], [1.273755, 4.070679, 38.854061], [3.986755, 4.068321, 23.487054], [3.986755, 4.068321, 31.174141], [3.986755, 4.068321, 38.861228], [4.070608, 4.068321, 0.003583], [5.347137, 0.000206, 25.405243], [5.347137, 0.000206, 33.09233], [5.347137, 0.000206, 40.779417], [2.624157, 2.713206, 25.405243], [2.624157, 2.713206, 33.09233], [2.624157, 2.713206, 40.779417], [1.271539, 1.357679, 27.330598], [1.271539, 1.357679, 35.017685], [1.271539, 1.357679, 42.704772], [3.984539, 1.355321, 27.323431], [3.984539, 1.355321, 35.010518], [3.984539, 1.355321, 42.697605], [1.273755, 4.070679, 27.330598], [1.273755, 4.070679, 35.017685], [1.273755, 4.070679, 42.704772], [3.986755, 4.068321, 27.323431], [3.986755, 4.068321, 35.010518], [3.986755, 4.068321, 42.697605], [5.337157, 5.425794, 21.561699], [5.337157, 5.425794, 29.248786], [5.337157, 5.425794, 36.935873], [5.337157, 5.425794, 44.62296], [2.634137, 2.712794, 29.248786], [2.634137, 2.712794, 36.935873], [2.634137, 2.712794, 44.62296], [5.342147, -0.0, 23.483471], [5.342147, -0.0, 31.170558], [5.342147, -0.0, 38.857645], [2.629147, 2.713, 23.483471], [2.629147, 2.713, 31.170558], [2.629147, 2.713, 38.857645], [2.713, 2.713, 0.0], [5.342147, -0.0, 27.327014], [5.342147, -0.0, 35.014101], [5.342147, -0.0, 42.701188], [2.629147, 2.713, 27.327014], [2.629147, 2.713, 35.014101], [2.629147, 2.713, 42.701188], [2.629265, 0.000468, 25.405243], [2.629265, 0.000468, 33.09233], [2.629265, 0.000468, 40.779417], [5.342029, 2.713468, 25.405243], [5.342029, 2.713468, 33.09233], [5.342029, 2.713468, 40.779417], [2.629029, 5.425532, 21.561699], [2.629029, 5.425532, 29.248786], [2.629029, 5.425532, 36.935873], [2.629029, 5.425532, 44.62296], [5.342265, 2.712532, 29.248786], [5.342265, 2.712532, 36.935873], [5.342265, 2.712532, 44.62296]]}, "structure_after_relaxing_A": {"symbols": ["O", "O", "O", "O", "O", "O", "O", "O", "O", "O", "O", "O", "O", "O", "O", "O", "O", "O", "O", "O", "O", "O", "O", "O", "O", "O", "O", "O", "O", "O", "O", "O", "O", "Sn", "Sn", "Sn", "Ti", "Ti", "Ti", "Ti", "Ti", "Sn", "Sn", "Sn", "Ca", "Ca", "Ca", "Ca", "Ca", "Ca", "Ca", "Ca", "Ca", "Ca", "Ca", "O", "O", "O", "O", "O", "O", "O", "O", "O", "O", "O", "O", "O", "O", "O", "O", "O", "O", "O", "O", "O", "O", "O", "O", "O", "O", "O", "O", "O", "O", "O", "O", "O", "O", "O", "O", "O", "O", "O", "Ge", "Ge", "Ge", "Ge", "Ge", "Ge", "Ge", "Ge", "Ge", "Ge", "Ge", "Ge", "Ge", "Pb", "Pb", "Pb", "Pb", "Pb", "Pb", "Pb", "Pb", "Pb", "Pb", "Pb", "Pb", "Pb"], "cell": [[5.426, 0.0, 0.0], [0.0, 5.426, 0.0], [-0.083853, 0.0, 46.544732]], "positions": [[1.074638, 1.641331, 46.446533], [1.097229, 1.647817, 7.480534], [1.061888, 1.645005, 15.309601], [3.735772, 1.124394, 8.209311], [3.691883, 1.116835, 16.036737], [1.565838, 4.251119, 46.444697], [1.629245, 4.301606, 7.471925], [1.59285, 4.305337, 15.324729], [4.267787, 3.778183, 8.200702], [4.233769, 3.77899, 16.05499], [0.382281, 0.10395, 2.048739], [0.438801, 0.137489, 9.848622], [0.359756, 0.153935, 17.684876], [2.278007, 2.813341, 1.953427], [2.197969, 2.850489, 9.752923], [2.178672, 2.812823, 17.574555], [1.032903, 1.581644, 4.290426], [1.007526, 1.588606, 12.12962], [0.873757, 1.667177, 19.908266], [3.800659, 1.033269, 3.611085], [3.794983, 1.065183, 11.400843], [3.744419, 1.062868, 19.283812], [1.576294, 4.356603, 4.278406], [1.539541, 4.360817, 12.121011], [1.515397, 4.383579, 19.733683], [4.375944, 3.803504, 3.607008], [4.326998, 3.837394, 11.392234], [4.254031, 3.853637, 19.333207], [4.922986, 5.282222, 5.849487], [4.895723, 5.288511, 13.673232], [3.168606, 2.568338, 5.946037], [3.136556, 2.575511, 13.768931], [2.910303, 2.774091, 21.642473], [-0.007489, -0.029966, 0.059024], [5.395508, 0.0, 7.840618], [5.353354, 0.004576, 15.672997], [2.682508, 2.713, 7.840618], [2.647748, 2.705725, 15.678166], [5.385632, -0.007774, 3.955361], [5.380262, 0.0, 11.760927], [5.378373, -0.014431, 19.577076], [2.704635, 2.705636, 3.952683], [2.667262, 2.713, 11.760927], [2.591656, 2.673322, 19.587709], [2.707158, 5.206534, 1.972459], [2.725929, 5.1848, 9.798371], [2.676082, 5.176409, 17.637299], [5.375994, 2.486459, 1.976959], [5.336841, 2.4718, 9.803174], [5.290598, 2.494852, 17.689496], [2.635477, 0.236579, 5.889259], [2.608595, 0.2412, 13.723483], [0.0277, 2.949699, 5.88443], [-0.002317, 2.9542, 13.71868], [-0.107181, 2.783443, 21.739159], [1.256705, 1.399287, 23.34339], [1.271539, 1.357679, 31.166974], [1.270832, 1.363721, 38.820987], [4.037753, 1.393066, 23.553545], [3.984539, 1.355321, 31.174141], [3.989101, 1.364139, 38.864626], [3.786788, 1.208546, 0.339986], [1.271201, 4.045786, 23.387858], [1.273755, 4.070679, 31.166974], [1.275817, 4.078568, 38.818688], [4.007802, 4.065981, 23.625985], [3.986755, 4.068321, 31.174141], [3.98584, 4.077842, 38.862447], [4.192453, 3.799896, 0.342701], [5.447207, 0.024285, 25.413448], [5.347137, 0.000206, 33.09233], [5.398657, 0.013552, 40.747605], [2.563868, 2.692675, 25.420131], [2.624157, 2.713206, 33.09233], [2.579391, 2.733083, 40.753568], [1.286642, 1.354024, 27.385044], [1.271539, 1.357679, 35.017685], [1.274327, 1.378158, 42.723801], [3.993259, 1.354823, 27.304532], [3.984539, 1.355321, 35.010518], [4.010043, 1.391685, 42.587566], [1.289985, 4.077085, 27.362942], [1.273755, 4.070679, 35.017685], [1.278933, 4.093831, 42.730588], [3.992116, 4.075361, 27.286163], [3.986755, 4.068321, 35.010518], [3.971622, 4.102015, 42.595832], [5.189188, 5.310993, 21.623292], [5.321806, 5.42009, 29.252442], [5.337157, 5.425794, 36.935873], [5.231602, 5.469499, 44.535254], [2.663241, 2.720312, 29.252747], [2.634137, 2.712794, 36.935873], [2.770282, 2.729436, 44.589629], [5.33822, 0.007268, 23.481551], [5.342147, 0.0, 31.170558], [5.347242, 0.002961, 38.83873], [2.653729, 2.715536, 23.50287], [2.629147, 2.713, 31.170558], [2.624597, 2.716391, 38.847084], [2.662325, 2.6948, 0.104148], [5.360631, 0.003765, 27.331196], [5.342147, 0.0, 35.014101], [5.323461, 0.005741, 42.64593], [2.626921, 2.710221, 27.335216], [2.629147, 2.713, 35.014101], [2.648479, 2.71833, 42.685394], [2.644984, -0.005756, 25.440546], [2.629265, 0.000468, 33.09233], [2.626474, -0.004958, 40.743616], [5.340564, 2.714805, 25.411318], [5.342029, 2.713468, 33.09233], [5.341825, 2.709182, 40.742185], [2.635469, 5.426322, 21.63786], [2.634355, 5.424831, 29.255481], [2.629029, 5.425532, 36.935873], [2.595835, 5.416739, 44.538523], [5.340853, 2.714298, 29.256102], [5.342265, 2.712532, 36.935873], [5.350904, 2.697129, 44.532291]]}}, "run_times": ["r²SCAN relaxation of a strained layer in the DFT code, 4 runs (20 atoms): 31 to 65 s each on 16 vCPUs (AMD EPYC, Intel Xeon).", "r²SCAN bands and permittivity of a strained layer in the DFT code, 2 runs (20 atoms): 62 to 87 s each on 16 vCPUs (AMD EPYC, Intel Xeon).", "r²SCAN, HSE06, dielectric-dependent hybrid and spin–orbit levels of a strained layer in the DFT code, 2 runs (20 atoms): 150 to 211 s each on 16 vCPUs (AMD EPYC, Intel Xeon).", "r²SCAN relaxation of the superlattice (120 atoms): 1,003 s on 16 vCPUs (Intel Xeon)."]}